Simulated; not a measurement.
{"series": "Capture at the levels of Ir_Al in α-Al₂O₃", "what_changes": "the charge", "about": "These values are gathered from the members' own records, and the series may have further members that aren't given here. A pair of members is compared in the methods that have both. The methods disagree on it if two put it in opposite orders, each by more than any stated margin, and it's otherwise too close to tell if one is within that margin. Signs are counted likewise. A percentage is null where the mean size is within the margin. Agreement between methods doesn't show that they're right.", "quantities": [{"quantity": "the level above the valence band, in eV", "methods_and_checks": ["DFT, in supercells of 120 to 224 sites, with the screened hybrid HSE06, r²SCAN with 1/ε∞ of exact exchange (DD-r²SCAN), the middle-range hybrid HISS and plain r²SCAN. Each has its own band edges and its own curves, along the line between the two charges' minima. A small v is a vacancy. HSE06's levels passed their lab check, missing 55 measured ones, mostly in Si, Ge and GaN, by 0.13 eV on average (10% of the gap), while HISS's and r²SCAN's failed it. HSE06's differences within a host missed by 0.14 eV, nearly their own mean size, its only three in oxides were about 0.4 eV too shallow, and no gate oxide or silicon nitride was checked."], "members": [{"member": "(+3/+2)", "note": "It's outside the gap in r²SCAN.", "HSE06": 0.23, "DD-r²SCAN": 0.97, "HISS": 0.46, "r²SCAN": -0.18}, {"member": "(+2/+1)", "HSE06": 1.11, "DD-r²SCAN": 1.93, "HISS": 1.47, "r²SCAN": 0.59}, {"member": "(+1/0)", "HSE06": 2.38, "DD-r²SCAN": 3.3, "HISS": 2.89, "r²SCAN": 1.77}, {"member": "(0/-1)", "note": "Its own record has further notes.", "HSE06": 6.38, "DD-r²SCAN": 7.3, "HISS": 7.02, "r²SCAN": 5.59}, {"member": "(-1/-2)", "note": "-2 is never the stable charge. Its own record has further notes.", "HSE06": 7.1, "DD-r²SCAN": 8.02, "HISS": 7.82, "r²SCAN": 6.27}, {"member": "(-2/-3)", "note": "-2 is never the stable charge. -3 is never the stable charge. Its own record has further notes.", "HSE06": 7.0, "DD-r²SCAN": 8.34, "HISS": 7.94, "r²SCAN": 6.12}, {"member": "(-3/-4)", "note": "-3 is never the stable charge. Its own record has further notes.", "HSE06": 6.42, "DD-r²SCAN": 7.68, "HISS": 7.27, "r²SCAN": 5.6}], "agreement": {"margin": 0.03, "all methods": {"on_each_member's_sign": {"agree": 6}, "on_each_pair's_order": {"agree": 19}}, "DD-r²SCAN against HSE06": {"on_each_member's_sign": {"agree": 7, "disagree": 0}, "on_each_pair's_order": {"agree": 20}, "mean_difference": 0.989, "mean_absolute_difference_as_percent_of_the_mean_size": 22.6, "mean_absolute_difference_in_changes_between_members_as_percent_of_their_mean_size": 7.4}, "HISS against HSE06": {"on_each_member's_sign": {"agree": 7, "disagree": 0}, "on_each_pair's_order": {"agree": 20}, "mean_difference": 0.607, "mean_absolute_difference_as_percent_of_the_mean_size": 13.9, "mean_absolute_difference_in_changes_between_members_as_percent_of_their_mean_size": 9.1}, "r²SCAN against HSE06": {"on_each_member's_sign": {"agree": 6}, "on_each_pair's_order": {"agree": 20, "disagree": 0}, "mean_difference": -0.694, "mean_absolute_difference_as_percent_of_the_mean_size": 15.9, "mean_absolute_difference_in_changes_between_members_as_percent_of_their_mean_size": 6.1}}}, {"quantity": "the mean of the two charges' relaxation energies, in eV", "methods_and_checks": ["DFT, in supercells of 120 to 224 sites, with the screened hybrid HSE06, r²SCAN with 1/ε∞ of exact exchange (DD-r²SCAN), the middle-range hybrid HISS and plain r²SCAN. Each has its own band edges and its own curves, along the line between the two charges' minima. A small v is a vacancy. These missed their lab check: 20 in HSE06, mostly in GaN, were too large by 0.17 eV on average (53% of their mean), as an offset and not a factor, though changes within a host were good to 28%."], "members": [{"member": "(+3/+2)", "note": "r²SCAN's rests on an extended curve.", "HSE06": 0.94, "DD-r²SCAN": 1.05, "HISS": 1.06, "r²SCAN": 0.79}, {"member": "(+2/+1)", "HSE06": 0.99, "DD-r²SCAN": 1.08, "HISS": 1.08, "r²SCAN": 0.89}, {"member": "(+1/0)", "HSE06": 0.99, "DD-r²SCAN": 1.05, "HISS": 1.05, "r²SCAN": 0.95}, {"member": "(0/-1)", "note": "Its own record has further notes.", "HSE06": 1.82, "DD-r²SCAN": 1.93, "HISS": 1.93, "r²SCAN": 1.76}, {"member": "(-1/-2)", "note": "-2 is never the stable charge. Its own record has further notes. HISS's and r²SCAN's rest on an extended curve.", "HSE06": 1.84, "DD-r²SCAN": 1.95, "HISS": 1.96, "r²SCAN": 1.79}, {"member": "(-2/-3)", "note": "-2 is never the stable charge. -3 is never the stable charge. Its own record has further notes. HSE06's, DD-r²SCAN's and r²SCAN's rest on an extended curve.", "HSE06": 2.85, "DD-r²SCAN": 2.92, "HISS": 2.84, "r²SCAN": 2.75}, {"member": "(-3/-4)", "note": "-3 is never the stable charge. Its own record has further notes.", "HSE06": 1.89, "HISS": 2.02, "r²SCAN": 1.83}]}, {"quantity": "the classical barrier to capturing an electron, in eV, where the level is in the gap and the curves give one under 2.5", "methods_and_checks": ["DFT, in supercells of 120 to 224 sites, with the screened hybrid HSE06, r²SCAN with 1/ε∞ of exact exchange (DD-r²SCAN), the middle-range hybrid HISS and plain r²SCAN. Each has its own band edges and its own curves, along the line between the two charges' minima. A small v is a vacancy. These missed their lab check: half of 16 in HSE06 were 0.12 to 2.3 eV where the measured activation energy is under 0.09, so a high one doesn't show that the real capture is slow."], "members": [{"member": "(+3/+2)", "note": "HSE06's is over 2.5."}, {"member": "(+2/+1)", "note": "HSE06's is over 2.5."}, {"member": "(+1/0)", "note": "HSE06's is over 2.5."}, {"member": "(0/-1)", "note": "Its own record has further notes. HSE06's, DD-r²SCAN's, HISS's and r²SCAN's rest on an extended curve.", "HSE06": 0.0, "HISS": 0.04, "r²SCAN": 0.01}, {"member": "(-1/-2)", "note": "-2 is never the stable charge. Its own record has further notes.", "DD-r²SCAN": 0.0, "HISS": 0.01}, {"member": "(-2/-3)", "note": "-2 is never the stable charge. -3 is never the stable charge. Its own record has further notes."}, {"member": "(-3/-4)", "note": "-3 is never the stable charge. Its own record has further notes.", "HSE06": 0.02, "HISS": 0.03, "r²SCAN": 0.05}]}, {"quantity": "the classical barrier to capturing a hole, in eV, where the level is in the gap and the curves give one under 2.5", "methods_and_checks": ["DFT, in supercells of 120 to 224 sites, with the screened hybrid HSE06, r²SCAN with 1/ε∞ of exact exchange (DD-r²SCAN), the middle-range hybrid HISS and plain r²SCAN. Each has its own band edges and its own curves, along the line between the two charges' minima. A small v is a vacancy. These missed their lab check: half of 16 in HSE06 were 0.12 to 2.3 eV where the measured activation energy is under 0.09, so a high one doesn't show that the real capture is slow."], "members": [{"member": "(+3/+2)", "DD-r²SCAN": 0.0, "HISS": 0.08}, {"member": "(+2/+1)", "note": "HSE06's, DD-r²SCAN's and HISS's rest on an extended curve.", "HSE06": 0.01, "HISS": 0.04, "r²SCAN": 0.02}, {"member": "(+1/0)"}, {"member": "(0/-1)", "note": "Its own record has further notes. HSE06's is over 2.5."}, {"member": "(-1/-2)", "note": "-2 is never the stable charge. Its own record has further notes. HSE06's is over 2.5."}, {"member": "(-2/-3)", "note": "-2 is never the stable charge. -3 is never the stable charge. Its own record has further notes. HSE06's is over 2.5."}, {"member": "(-3/-4)", "note": "-3 is never the stable charge. Its own record has further notes. HSE06's is over 2.5."}]}]}